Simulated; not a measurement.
{"material": "NiP on GaAs(001)", "family": "metallic compounds on III–V and II–VI semiconductors", "design": {"semiconductor": "GaAs", "face": "(001)", "contact": "NiP"}, "name": "NiP on GaAs(001)", "semiconductor": "GaAs", "semiconductor_face": "(001)", "contact": "NiP", "contact_structure": "relaxed from COD 1537574", "contact_space_group": "Pbca", "spin": "none, so any magnetic order is left out", "terminating_element": null, "segregated_element": null, "method": "Periodic cells of alternating semiconductor and contact, each with two interfaces and its own orientation of the contact, which takes the strain. The learned potential PET-MAD chose each cell's endings and arrangement. Our DFT code then relaxed all but the semiconductor's middle in r²SCAN (PAW, 480 eV). A barrier joins r²SCAN's Fermi level to the bulk's HSE06 band edges through the electrostatic potential in that middle, with spin–orbit coupling in the valence edge. It and the interface energy are means of the cell's two interfaces. The interface energy is against the bulk semiconductor and the strained contact, whose strain energy is the learned potential's, at the chemical potentials given, which are in the middle of any range that is left free, and against the pure element for any added atoms. That with no reservoir has each cell at the potentials that favour it least, of those that the two crystals allow. A relaxation has settled once its forces are under 0.12 eV/Å and the next step promises under 0.03 eV, or once they are under 0.35 eV/Å and two steps have gained under 0.03 eV.", "check_against_measurements": {"summary": "This method failed its comparison with measurements on such contacts. Against 47 published barriers of cleanly laid contacts on III–V crystals, nearly all pure metals and two on an antimony-covered face, it was 0.30 eV off (root mean square), and 0.19 eV too low on average. The difference between two contacts on one crystal was 0.22 eV off, which is worse than the 0.17 eV of predicting none, though the difference between two semiconductors under one metal did beat that. These compounds, the ordered alloys and interface energies are unchecked. So these values are this method's, and aren't known to be a real contact's.", "properties": {}}, "notes": ["arsenic's chemical potential is against its layers as r²SCAN relaxed them, which lie much further apart than in grey arsenic", "every interface is clean and at 0 K; the search lets the outer 3 to 4 Å of each crystal mix, which for a reactive metal can take up most or all of the contact, as that may be only 11 Å thick", "the search is short and can miss the lowest arrangement, and the barriers have no image lowering or band bending", "the k-mesh is shifted to leave out the zone's centre, so states at a band's very edge aren't sampled; a negative barrier means that the Fermi level lies in the band, and its size is rough", "VASP supplied the band edges' small steps from the k-mesh to the true extrema, and the spin–orbit shift"], "electron_barrier_eV": 0.74, "hole_barrier_eV": 0.48, "hse06_band_gap_eV": 1.23, "interface_energy_J_per_m2": 1.26, "interface_energy_with_no_reservoir_J_per_m2": 1.5, "values_are": "means over the cells", "cells_without_a_result": 0, "barrier_standard_error_eV": 0.08, "barrier_standard_error_is": "from the 0.14 eV by which such a contact's cells usually scatter", "chemical_potentials_against_the_elements_eV": {"Ga": -0.45, "As": -0.45, "Ni": -0.47, "P": -0.47}, "cells": [{"contact_face": "(110)", "contact_strains_percent": [0.3, -4.7], "area_angstrom2": 96.5, "formula": "As48Ga48Ni47P43", "electron_barrier_eV": 0.73, "hole_barrier_eV": 0.49, "interface_energy_J_per_m2": 1.25, "k_mesh": [4, 2, 1], "largest_force_eV_per_angstrom": 0.039, "relaxation_settled": true, "thickest_mixed_layer_angstrom": 0.0, "contact_atoms": 90, "contact_atoms_over_3.6_angstrom_from_the_semiconductors": 54, "structure_from_the_learned_potential": {"lattice_angstrom": [[8.019, 0.0, 0.0], [0.0, 12.029, 0.0], [-3.937, 1.19, 34.517]], "species": ["Ni", "Ni", "Ni", "Ni", "P", "P", "Ni", "Ni", "Ni", "P", "P", "Ni", "P", "Ni", "P", "P", "P", "Ni", "Ni", "P", "P", "Ni", "Ni", "Ni", "Ni", "P", "Ni", "As", "As", "As", "As", "As", "As", "Ga", "Ga", "Ga", "Ga", "Ga", "Ga", "As", "As", "As", "As", "As", "As", "Ga", "Ga", "Ga", "Ga", "Ga", "Ga", "As", "As", "As", "As", "As", "As", "Ga", "Ga", "Ga", "Ga", "Ga", "Ga", "As", "As", "As", "As", "As", "As", "Ga", "Ga", "Ga", "Ga", "Ga", "Ga", "As", "As", "As", "As", "As", "As", "Ga", "Ga", "Ga", "Ga", "Ga", "Ga", "As", "As", "As", "As", "As", "As", "Ga", "Ga", "Ga", "Ga", "Ga", "Ga", "As", "As", "As", "As", "As", "As", "Ga", "Ga", "Ga", "Ga", "Ga", "Ga", "As", "As", "As", "As", "As", "As", "Ga", "Ga", "Ga", "Ga", "Ga", "Ga", "P", "Ni", "Ni", "P", "Ni", "Ni", "P", "P", "Ni", "Ni", "Ni", "P", "P", "P", "P", "Ni", "Ni", "P", "Ni", "Ni", "P", "P", "P", "Ni", "Ni", "Ni", "Ni", "P", "P", "P", "P", "Ni", "Ni", "Ni", "Ni", "P", "P", "P", "P", "Ni", "Ni", "Ni", "Ni", "P", "P", "P", "P", "Ni", "Ni", "Ni", "Ni", "P", "P", "P", "P", "Ni", "Ni", "Ni", "Ni", "P", "P", "P", "P"], "cartesian_positions_angstrom": [[7.09, 2.076, -15.728], [2.841, 2.553, -15.598], [2.705, 8.594, -15.307], [6.847, 8.528, -15.255], [5.249, 7.053, -15.322], [5.209, 0.91, -15.191], [5.671, 4.978, -14.783], [5.69, 10.837, -14.573], [1.769, 10.973, -14.626], [7.5, 6.305, -14.589], [7.53, 0.086, -14.563], [1.529, 4.856, -14.472], [3.69, 4.094, -14.244], [3.527, 6.347, -14.149], [3.699, 10.129, -13.868], [6.198, 3.088, -13.87], [2.189, 1.109, -13.894], [4.255, 2.045, -13.592], [0.22, 2.392, -13.57], [2.018, 7.773, -13.372], [6.078, 9.003, -13.263], [7.923, 7.817, -12.956], [4.008, 8.285, -12.651], [0.574, 0.052, -12.692], [3.427, 11.896, -12.604], [1.042, 4.089, -12.369], [3.239, 4.054, -12.152], [-0.009, 10.05, -11.625], [4.018, 6.181, -11.453], [0.062, 6.027, -11.374], [3.973, 1.86, -11.312], [0.067, 1.822, -11.28], [3.904, 10.12, -11.195], [6.006, 5.962, -10.008], [6.1, 10.059, -10.003], [2.073, 6.076, -9.938], [6.001, 1.991, -9.941], [1.843, 9.978, -9.909], [2.025, 1.99, -9.828], [6.046, 8.015, -8.597], [6.012, 3.998, -8.538], [2.028, 4.046, -8.515], [6.044, 12.017, -8.515], [1.97, 11.986, -8.473], [1.979, 8.018, -8.47], [4.04, 8.032, -7.134], [0.011, 4.019, -7.111], [7.992, 8.011, -7.086], [4.015, 4.007, -7.086], [4.014, 12.003, -7.1], [8.011, 0.005, -7.047], [4.012, 1.991, -5.68], [4.021, 6.025, -5.685], [4.022, 10.011, -5.673], [8.018, 2.023, -5.665], [8.01, 6.009, -5.668], [8.01, 10.015, -5.66], [6.015, 10.024, -4.253], [6.015, 2.005, -4.253], [6.015, 6.015, -4.253], [2.005, 10.024, -4.253], [2.005, 2.005, -4.253], [2.005, 6.015, -4.253], [6.015, 0.0, -2.835], [6.015, 4.01, -2.835], [6.015, 8.019, -2.835], [2.005, 12.029, -2.835], [2.005, 4.01, -2.835], [2.005, 8.019, -2.835], [0.0, 8.019, -1.418], [0.0, 0.0, -1.418], [0.0, 4.01, -1.418], [4.01, 8.019, -1.418], [4.01, 0.0, -1.418], [4.01, 4.01, -1.418], [0.0, 10.024, 0.0], [0.0, 2.005, 0.0], [0.0, 6.015, 0.0], [4.01, 10.024, 0.0], [4.01, 2.005, 0.0], [4.01, 6.015, 0.0], [2.005, 6.015, 1.418], [2.005, 10.024, 1.418], [2.005, 2.005, 1.418], [6.015, 6.015, 1.418], [6.015, 10.024, 1.418], [6.015, 2.005, 1.418], [2.005, 8.019, 2.835], [2.005, 12.029, 2.835], [2.005, 4.01, 2.835], [6.015, 8.019, 2.835], [6.015, 12.029, 2.835], [6.015, 4.01, 2.835], [4.01, 4.01, 4.253], [4.01, 8.019, 4.253], [4.01, 0.0, 4.253], [8.019, 4.01, 4.253], [8.019, 8.019, 4.253], [8.019, 0.0, 4.253], [4.023, 6.012, 5.719], [4.005, 10.022, 5.636], [4.006, 2.01, 5.694], [8.034, 6.015, 5.656], [8.023, 10.014, 5.661], [8.022, 2.014, 5.695], [5.995, 10.005, 7.042], [2.026, 10.019, 7.062], [6.012, 1.952, 7.114], [1.975, 6.099, 7.118], [2.011, 2.028, 7.131], [6.079, 6.057, 7.115], [1.841, 12.008, 8.469], [5.902, 11.965, 8.508], [6.146, 8.052, 8.527], [1.819, 4.069, 8.542], [5.947, 3.99, 8.547], [2.18, 8.064, 8.556], [3.866, 4.776, 9.688], [3.824, 11.883, 9.842], [0.176, 8.548, 9.836], [7.868, 11.588, 9.907], [4.237, 7.708, 10.04], [7.601, 4.335, 10.327], [3.518, 2.225, 10.874], [1.729, 3.657, 10.902], [5.4, 3.445, 11.035], [3.984, 9.805, 11.261], [0.322, 10.105, 11.655], [4.434, 5.93, 11.647], [6.031, 1.449, 11.656], [6.337, 7.019, 11.876], [0.318, 6.002, 11.817], [7.974, 0.437, 12.178], [3.951, 0.464, 12.21], [2.39, 5.326, 12.233], [1.972, 11.38, 12.316], [0.655, 8.105, 12.311], [0.837, 2.366, 12.442], [2.492, 9.233, 12.938], [2.913, 3.062, 12.963], [5.049, 4.372, 13.054], [6.691, 8.87, 13.119], [6.854, 3.058, 13.096], [4.938, 10.475, 13.147], [7.197, 10.964, 13.572], [7.351, 5.162, 13.624], [5.834, 0.711, 13.737], [5.503, 6.554, 13.892], [1.64, 6.775, 13.85], [1.786, 0.863, 13.905], [3.61, 7.66, 14.216], [3.827, 1.498, 14.292], [2.152, 4.579, 14.502], [1.942, 10.675, 14.636], [4.131, 3.686, 15.006], [3.943, 9.775, 15.021], [0.212, 3.701, 15.092], [0.006, 9.768, 15.222], [6.518, 2.204, 15.212], [6.449, 8.13, 15.22], [0.666, 7.642, 15.657], [0.684, 1.516, 15.711], [7.128, 6.004, 15.695], [6.988, -0.0, 15.812], [3.145, 6.052, 15.835], [3.018, 0.104, 15.97], [5.143, 5.245, 16.273], [5.021, 11.225, 16.345], [3.417, 2.275, 16.656], [3.474, 8.21, 16.576], [5.44, 3.053, 17.029], [5.499, 9.076, 17.01], [1.379, 2.977, 17.205], [1.532, 9.08, 17.136], [7.933, 4.623, 17.171], [7.826, 10.565, 17.33], [2.144, 5.17, 17.713], [2.07, 11.228, 17.816], [0.428, 6.773, 17.692], [0.386, 0.683, 17.814], [4.474, 6.722, 17.935], [4.441, 0.756, 17.919], [6.46, 7.592, 18.424], [6.466, 1.57, 18.322], [4.902, 4.548, 18.652], [4.835, 10.58, 18.646]]}, "structure_relaxed_in_r2scan": {"lattice_angstrom": [[8.019, 0.0, 0.0], [0.0, 12.029, 0.0], [-3.994, 1.247, 34.5]], "species": ["Ni", "Ni", "Ni", "Ni", "P", "P", "Ni", "Ni", "Ni", "P", "P", "Ni", "P", "Ni", "P", "P", "P", "Ni", "Ni", "P", "P", "Ni", "Ni", "Ni", "Ni", "P", "Ni", "As", "As", "As", "As", "As", "As", "Ga", "Ga", "Ga", "Ga", "Ga", "Ga", "As", "As", "As", "As", "As", "As", "Ga", "Ga", "Ga", "Ga", "Ga", "Ga", "As", "As", "As", "As", "As", "As", "Ga", "Ga", "Ga", "Ga", "Ga", "Ga", "As", "As", "As", "As", "As", "As", "Ga", "Ga", "Ga", "Ga", "Ga", "Ga", "As", "As", "As", "As", "As", "As", "Ga", "Ga", "Ga", "Ga", "Ga", "Ga", "As", "As", "As", "As", "As", "As", "Ga", "Ga", "Ga", "Ga", "Ga", "Ga", "As", "As", "As", "As", "As", "As", "Ga", "Ga", "Ga", "Ga", "Ga", "Ga", "As", "As", "As", "As", "As", "As", "Ga", "Ga", "Ga", "Ga", "Ga", "Ga", "P", "Ni", "Ni", "P", "Ni", "Ni", "P", "P", "Ni", "Ni", "Ni", "P", "P", "P", "P", "Ni", "Ni", "P", "Ni", "Ni", "P", "P", "P", "Ni", "Ni", "Ni", "Ni", "P", "P", "P", "P", "Ni", "Ni", "Ni", "Ni", "P", "P", "P", "P", "Ni", "Ni", "Ni", "Ni", "P", "P", "P", "P", "Ni", "Ni", "Ni", "Ni", "P", "P", "P", "P", "Ni", "Ni", "Ni", "Ni", "P", "P", "P", "P"], "cartesian_positions_angstrom": [[7.174, 1.976, -15.712], [2.838, 2.545, -15.584], [2.754, 8.562, -15.298], [6.877, 8.45, -15.255], [5.176, 7.034, -15.281], [5.257, 0.888, -15.214], [5.674, 4.963, -14.775], [5.679, 10.782, -14.57], [1.737, 10.965, -14.603], [7.51, 6.24, -14.554], [7.506, 0.016, -14.556], [1.504, 4.824, -14.439], [3.712, 4.062, -14.269], [3.509, 6.281, -13.992], [3.686, 10.111, -13.857], [6.261, 3.078, -13.86], [2.231, 1.073, -13.918], [4.3, 2.016, -13.617], [0.322, 2.449, -13.605], [2.043, 7.787, -13.356], [6.088, 8.998, -13.277], [7.937, 7.814, -12.993], [4.02, 8.283, -12.624], [0.58, 0.082, -12.698], [3.466, 11.894, -12.6], [1.067, 4.11, -12.327], [3.28, 4.062, -12.191], [-0.006, 10.083, -11.615], [4.018, 6.19, -11.41], [0.035, 6.056, -11.385], [3.943, 1.871, -11.315], [0.049, 1.837, -11.295], [3.908, 10.133, -11.171], [6.016, 5.98, -9.999], [6.099, 10.073, -10.013], [2.042, 6.112, -9.937], [5.986, 2.017, -9.978], [1.836, 9.975, -9.918], [1.997, 2.001, -9.835], [6.044, 8.03, -8.588], [6.003, 4.008, -8.54], [2.011, 4.066, -8.52], [6.035, 12.043, -8.53], [1.968, 11.991, -8.478], [1.973, 8.038, -8.446], [4.043, 8.038, -7.127], [0.002, 4.028, -7.114], [7.981, 8.018, -7.074], [4.006, 4.017, -7.095], [4.012, 12.01, -7.108], [8.005, 0.013, -7.06], [4.009, 1.999, -5.685], [4.017, 6.029, -5.684], [4.021, 10.021, -5.674], [8.016, 2.028, -5.671], [8.008, 6.013, -5.666], [8.008, 10.027, -5.661], [6.015, 10.024, -4.253], [6.015, 2.005, -4.253], [6.015, 6.015, -4.253], [2.005, 10.024, -4.253], [2.005, 2.005, -4.253], [2.005, 6.015, -4.253], [6.015, 0.0, -2.835], [6.015, 4.01, -2.835], [6.015, 8.019, -2.835], [2.005, 12.029, -2.835], [2.005, 4.01, -2.835], [2.005, 8.019, -2.835], [0.0, 8.019, -1.418], [0.0, 0.0, -1.418], [0.0, 4.01, -1.418], [4.01, 8.019, -1.418], [4.01, 0.0, -1.418], [4.01, 4.01, -1.418], [0.0, 10.024, 0.0], [0.0, 2.005, 0.0], [0.0, 6.015, 0.0], [4.01, 10.024, 0.0], [4.01, 2.005, 0.0], [4.01, 6.015, 0.0], [2.005, 6.015, 1.418], [2.005, 10.024, 1.418], [2.005, 2.005, 1.418], [6.015, 6.015, 1.418], [6.015, 10.024, 1.418], [6.015, 2.005, 1.418], [2.005, 8.019, 2.835], [2.005, 12.029, 2.835], [2.005, 4.01, 2.835], [6.015, 8.019, 2.835], [6.015, 12.029, 2.835], [6.015, 4.01, 2.835], [4.01, 4.01, 4.253], [4.01, 8.019, 4.253], [4.01, 0.0, 4.253], [8.019, 4.01, 4.253], [8.019, 8.019, 4.253], [8.019, 0.0, 4.253], [4.024, 6.007, 5.71], [4.004, 10.02, 5.642], [3.998, 2.006, 5.691], [8.04, 6.012, 5.645], [8.017, 10.014, 5.666], [8.01, 2.006, 5.698], [5.989, 9.998, 7.06], [2.02, 10.001, 7.07], [5.995, 1.948, 7.128], [1.974, 6.075, 7.114], [2.003, 2.002, 7.135], [6.087, 6.041, 7.1], [1.851, 11.99, 8.487], [5.891, 11.958, 8.526], [6.174, 8.026, 8.506], [1.779, 4.04, 8.535], [5.99, 3.996, 8.542], [2.177, 8.034, 8.552], [3.876, 4.756, 9.676], [3.818, 11.794, 9.894], [0.181, 8.542, 9.868], [7.873, 11.57, 9.911], [4.255, 7.663, 9.994], [7.628, 4.326, 10.417], [3.588, 2.212, 10.847], [1.812, 3.654, 10.882], [5.454, 3.464, 10.998], [4.008, 9.7, 11.187], [0.3, 10.1, 11.666], [4.422, 5.94, 11.653], [6.063, 1.47, 11.661], [6.316, 7.053, 11.884], [0.294, 6.061, 11.865], [7.984, 0.427, 12.187], [3.963, 0.496, 12.229], [2.374, 5.354, 12.21], [1.961, 11.406, 12.331], [0.682, 8.134, 12.359], [0.868, 2.363, 12.426], [2.564, 9.278, 12.931], [2.957, 3.08, 12.941], [5.078, 4.389, 13.042], [6.688, 8.891, 13.145], [6.918, 3.124, 13.052], [4.89, 10.453, 13.066], [7.187, 10.992, 13.602], [7.344, 5.217, 13.658], [5.861, 0.762, 13.747], [5.482, 6.595, 13.914], [1.65, 6.782, 13.88], [1.786, 0.885, 13.914], [3.605, 7.687, 14.229], [3.836, 1.519, 14.295], [2.159, 4.596, 14.499], [1.948, 10.702, 14.604], [4.155, 3.699, 14.994], [3.955, 9.792, 15.033], [0.203, 3.725, 15.097], [0.025, 9.781, 15.215], [6.508, 2.271, 15.192], [6.438, 8.176, 15.244], [0.651, 7.667, 15.666], [0.703, 1.564, 15.724], [7.101, 6.036, 15.713], [6.992, 0.068, 15.822], [3.143, 6.092, 15.833], [3.032, 0.112, 15.952], [5.128, 5.265, 16.267], [5.035, 11.252, 16.329], [3.402, 2.276, 16.61], [3.439, 8.248, 16.594], [5.412, 3.083, 17.022], [5.456, 9.107, 17.062], [1.41, 3.054, 17.18], [1.487, 9.087, 17.169], [7.919, 4.65, 17.179], [7.813, 10.594, 17.314], [2.128, 5.235, 17.726], [2.043, 11.242, 17.798], [0.382, 6.779, 17.685], [0.352, 0.712, 17.817], [4.432, 6.749, 17.94], [4.401, 0.763, 17.916], [6.446, 7.598, 18.465], [6.435, 1.6, 18.303], [4.86, 4.597, 18.614], [4.812, 10.604, 18.66]]}}, {"contact_face": "(001)", "contact_strains_percent": [1.2, -4.7], "area_angstrom2": 96.5, "formula": "As54Ga55Ni48P40", "electron_barrier_eV": 0.69, "hole_barrier_eV": 0.53, "interface_energy_J_per_m2": 1.27, "rough_electron_barriers_at_the_semiconductors_upper_and_lower_faces_from_the_field_in_its_middle_eV": [0.79, 0.59], "k_mesh": [4, 2, 1], "largest_force_eV_per_angstrom": 0.05, "relaxation_settled": true, "thickest_mixed_layer_angstrom": 0.0, "contact_atoms": 88, "contact_atoms_over_3.6_angstrom_from_the_semiconductors": 46, "structure_from_the_learned_potential": {"lattice_angstrom": [[8.019, 0.0, 0.0], [0.0, 12.029, 0.0], [-2.177, -1.159, 36.833]], "species": ["P", "P", "P", "P", "P", "P", "P", "P", "P", "P", "P", "P", "Ni", "Ni", "Ni", "Ni", "Ni", "Ni", "Ni", "Ni", "Ni", "Ni", "Ni", "Ni", "P", "P", "Ga", "Ga", "Ga", "Ga", "Ga", "Ga", "Ga", "As", "As", "As", "As", "As", "As", "Ga", "Ga", "Ga", "Ga", "Ga", "Ga", "As", "As", "As", "As", "As", "As", "Ga", "Ga", "Ga", "Ga", "Ga", "Ga", "As", "As", "As", "As", "As", "As", "Ga", "Ga", "Ga", "Ga", "Ga", "Ga", "As", "As", "As", "As", "As", "As", "Ga", "Ga", "Ga", "Ga", "Ga", "Ga", "As", "As", "As", "As", "As", "As", "Ga", "Ga", "Ga", "Ga", "Ga", "Ga", "As", "As", "As", "As", "As", "As", "Ga", "Ga", "Ga", "Ga", "Ga", "Ga", "As", "As", "As", "As", "As", "As", "Ga", "Ga", "Ga", "Ga", "Ga", "Ga", "As", "As", "As", "As", "As", "As", "Ga", "Ga", "Ga", "Ga", "Ga", "Ga", "As", "As", "As", "As", "As", "As", "P", "P", "Ni", "Ni", "Ni", "Ni", "Ni", "Ni", "Ni", "Ni", "Ni", "Ni", "Ni", "Ni", "P", "P", "P", "P", "P", "P", "P", "P", "P", "P", "P", "P", "Ni", "Ni", "Ni", "Ni", "Ni", "Ni", "Ni", "Ni", "Ni", "Ni", "Ni", "Ni", "P", "P", "P", "P", "P", "P", "P", "P", "P", "P", "P", "P", "Ni", "Ni", "Ni", "Ni", "Ni", "Ni", "Ni", "Ni", "Ni", "Ni", "Ni", "Ni"], "cartesian_positions_angstrom": [[2.37, 8.497, -16.651], [7.655, 0.282, -16.749], [5.094, 4.129, -16.786], [7.769, 6.122, -16.784], [5.292, 9.956, -16.562], [2.462, 2.103, -16.58], [5.257, 6.838, -15.866], [2.564, 10.783, -15.696], [7.963, 2.76, -15.671], [2.158, 5.463, -15.677], [4.758, 1.414, -15.552], [7.562, 9.338, -15.611], [4.227, 5.039, -14.964], [0.559, 11.267, -15.063], [6.794, 0.962, -14.886], [8.093, 4.864, -15.017], [5.937, 3.285, -14.963], [2.758, 0.814, -14.8], [7.263, 7.233, -14.957], [5.518, 8.874, -14.58], [4.579, 11.172, -14.777], [1.948, 3.326, -14.734], [1.551, 9.014, -14.604], [3.315, 7.33, -15.035], [6.289, 5.174, -13.827], [3.555, 9.245, -13.658], [0.825, 1.066, -13.487], [6.716, 11.022, -13.514], [3.616, 3.858, -12.942], [4.938, 7.055, -13.093], [0.181, 7.922, -12.841], [3.753, 0.132, -12.722], [0.544, 4.144, -12.736], [7.772, 9.957, -11.508], [3.776, 10.072, -11.401], [0.118, 2.116, -11.401], [4.086, 2.061, -11.345], [4.057, 5.794, -11.248], [0.184, 6.048, -11.251], [1.774, 10.098, -10.013], [5.885, 9.899, -9.989], [6.097, 1.974, -9.97], [2.07, 2.087, -9.924], [6.11, 5.898, -9.913], [2.103, 6.127, -9.805], [5.986, 11.96, -8.595], [1.965, 0.043, -8.56], [5.959, 7.944, -8.528], [1.956, 8.142, -8.489], [2.083, 4.058, -8.472], [6.118, 3.933, -8.477], [3.992, 12.024, -7.135], [7.987, 12.018, -7.121], [7.969, 8.025, -7.09], [3.979, 8.043, -7.08], [4.077, 3.998, -7.073], [0.077, 3.996, -7.053], [4.014, 1.985, -5.681], [4.011, 6.019, -5.676], [4.013, 10.042, -5.676], [8.022, 1.98, -5.671], [8.019, 6.018, -5.671], [8.008, 10.028, -5.678], [6.015, 10.024, -4.253], [6.015, 2.005, -4.253], [6.015, 6.015, -4.253], [2.005, 10.024, -4.253], [2.005, 2.005, -4.253], [2.005, 6.015, -4.253], [6.015, 0.0, -2.835], [6.015, 4.01, -2.835], [6.015, 8.019, -2.835], [2.005, 12.029, -2.835], [2.005, 4.01, -2.835], [2.005, 8.019, -2.835], [0.0, 8.019, -1.418], [0.0, 0.0, -1.418], [0.0, 4.01, -1.418], [4.01, 8.019, -1.418], [4.01, 0.0, -1.418], [4.01, 4.01, -1.418], [0.0, 10.024, 0.0], [0.0, 2.005, 0.0], [0.0, 6.015, 0.0], [4.01, 10.024, 0.0], [4.01, 2.005, 0.0], [4.01, 6.015, 0.0], [2.005, 6.015, 1.418], [2.005, 10.024, 1.418], [2.005, 2.005, 1.418], [6.015, 6.015, 1.418], [6.015, 10.024, 1.418], [6.015, 2.005, 1.418], [2.005, 8.019, 2.835], [2.005, 12.029, 2.835], [2.005, 4.01, 2.835], [6.015, 8.019, 2.835], [6.015, 12.029, 2.835], [6.015, 4.01, 2.835], [4.01, 4.01, 4.253], [4.01, 8.019, 4.253], [4.01, 0.0, 4.253], [8.019, 4.01, 4.253], [8.019, 8.019, 4.253], [8.019, 0.0, 4.253], [3.924, 6.022, 5.672], [4.003, 10.027, 5.686], [3.99, 1.996, 5.664], [8.019, 6.009, 5.682], [8.065, 10.023, 5.681], [8.073, 2.009, 5.66], [6.04, 10.088, 7.046], [5.959, 6.005, 7.0], [6.038, 1.966, 6.986], [2.02, 2.029, 7.165], [2.025, 10.033, 7.175], [1.958, 5.999, 7.194], [5.95, 8.032, 8.365], [6.25, 0.045, 8.463], [5.874, 3.965, 8.34], [1.989, 4.013, 8.676], [2.117, 12.043, 8.61], [1.902, 8.017, 8.673], [4.27, 0.069, 9.834], [7.787, 4.003, 9.784], [7.785, 8.018, 9.988], [4.032, 7.977, 9.901], [0.186, -0.008, 10.176], [4.1, 3.895, 10.069], [4.464, 10.029, 11.179], [7.219, 5.971, 11.217], [7.022, 9.946, 11.395], [4.355, 1.85, 11.548], [4.7, 6.032, 11.303], [7.849, 2.152, 11.348], [1.905, 4.903, 12.389], [1.55, 11.371, 12.292], [0.84, 3.008, 13.292], [2.568, 1.276, 13.135], [4.812, 2.953, 13.584], [3.466, 10.905, 13.282], [6.092, 6.878, 13.413], [-0.023, 5.382, 13.362], [5.364, 9.356, 13.279], [2.102, 6.919, 13.451], [7.586, 11.052, 13.395], [1.333, 9.322, 13.252], [6.439, 1.247, 12.953], [3.92, 5.268, 13.389], [0.112, 7.512, 14.091], [3.315, 8.749, 14.043], [2.828, 3.42, 14.186], [0.5, 0.921, 14.106], [5.947, 4.754, 14.231], [5.508, 11.518, 14.066], [5.638, 8.173, 15.108], [0.302, 4.128, 15.153], [2.906, 12.217, 15.03], [5.763, 1.693, 15.046], [3.012, 6.075, 15.223], [0.451, 9.958, 15.114], [5.073, 6.133, 15.864], [-0.296, 2.116, 15.918], [2.538, 10.152, 15.658], [0.899, 6.153, 15.884], [3.692, 2.079, 15.868], [6.398, 10.202, 15.639], [2.364, 4.159, 16.35], [4.969, 12.031, 16.37], [-0.328, 8.21, 16.336], [6.469, 4.206, 16.435], [0.994, -0.005, 16.267], [3.723, 8.128, 16.347], [4.459, 3.709, 17.196], [7.057, 11.671, 17.266], [1.724, 7.792, 17.232], [1.552, 2.15, 17.157], [4.045, 10.234, 17.324], [6.844, 6.286, 17.233], [4.394, 6.9, 18.102], [7.132, 2.806, 18.061], [1.91, 10.879, 17.981], [1.463, 5.34, 18.031], [4.196, 1.314, 18.002], [6.917, 9.46, 17.993], [7.497, 4.888, 18.865], [2.214, 0.967, 18.954], [4.983, 9.1, 19.015], [3.537, 4.881, 18.842], [6.239, 0.893, 18.921], [0.971, 9.084, 18.907], [5.019, 2.944, 19.365], [7.591, 10.982, 19.564], [2.249, 6.986, 19.338], [0.829, 2.956, 19.517], [3.354, 10.896, 19.711], [6.219, 6.967, 19.383]]}, "structure_relaxed_in_r2scan": {"lattice_angstrom": [[8.019, 0.0, 0.0], [0.0, 12.029, 0.0], [-2.199, -1.145, 36.831]], "species": ["P", "P", "P", "P", "P", "P", "P", "P", "P", "P", "P", "P", "Ni", "Ni", "Ni", "Ni", "Ni", "Ni", "Ni", "Ni", "Ni", "Ni", "Ni", "Ni", "P", "P", "Ga", "Ga", "Ga", "Ga", "Ga", "Ga", "Ga", "As", "As", "As", "As", "As", "As", "Ga", "Ga", "Ga", "Ga", "Ga", "Ga", "As", "As", "As", "As", "As", "As", "Ga", "Ga", "Ga", "Ga", "Ga", "Ga", "As", "As", "As", "As", "As", "As", "Ga", "Ga", "Ga", "Ga", "Ga", "Ga", "As", "As", "As", "As", "As", "As", "Ga", "Ga", "Ga", "Ga", "Ga", "Ga", "As", "As", "As", "As", "As", "As", "Ga", "Ga", "Ga", "Ga", "Ga", "Ga", "As", "As", "As", "As", "As", "As", "Ga", "Ga", "Ga", "Ga", "Ga", "Ga", "As", "As", "As", "As", "As", "As", "Ga", "Ga", "Ga", "Ga", "Ga", "Ga", "As", "As", "As", "As", "As", "As", "Ga", "Ga", "Ga", "Ga", "Ga", "Ga", "As", "As", "As", "As", "As", "As", "P", "P", "Ni", "Ni", "Ni", "Ni", "Ni", "Ni", "Ni", "Ni", "Ni", "Ni", "Ni", "Ni", "P", "P", "P", "P", "P", "P", "P", "P", "P", "P", "P", "P", "Ni", "Ni", "Ni", "Ni", "Ni", "Ni", "Ni", "Ni", "Ni", "Ni", "Ni", "Ni", "P", "P", "P", "P", "P", "P", "P", "P", "P", "P", "P", "P", "Ni", "Ni", "Ni", "Ni", "Ni", "Ni", "Ni", "Ni", "Ni", "Ni", "Ni", "Ni"], "cartesian_positions_angstrom": [[2.409, 8.441, -16.659], [7.695, 0.27, -16.751], [5.087, 4.139, -16.79], [7.819, 6.125, -16.77], [5.29, 9.973, -16.605], [2.517, 2.103, -16.544], [5.276, 6.82, -15.824], [2.573, 10.753, -15.712], [7.954, 2.734, -15.659], [2.127, 5.493, -15.595], [4.756, 1.388, -15.538], [7.58, 9.327, -15.638], [4.205, 5.009, -14.964], [0.576, 11.232, -15.077], [6.791, 0.918, -14.882], [8.034, 4.836, -14.994], [5.932, 3.257, -14.987], [2.727, 0.769, -14.805], [7.274, 7.249, -14.956], [5.495, 8.878, -14.637], [4.578, 11.177, -14.79], [1.956, 3.345, -14.733], [1.543, 8.962, -14.625], [3.362, 7.342, -15.0], [6.211, 5.165, -13.85], [3.546, 9.25, -13.672], [0.818, 1.015, -13.476], [6.693, 10.965, -13.558], [3.601, 3.911, -12.915], [5.021, 7.135, -13.052], [0.188, 7.953, -12.833], [3.725, 0.165, -12.738], [0.6, 4.146, -12.74], [7.767, 9.994, -11.508], [3.782, 10.091, -11.416], [0.101, 2.116, -11.418], [4.093, 2.092, -11.35], [4.058, 5.838, -11.252], [0.177, 6.057, -11.264], [1.78, 10.088, -10.022], [5.886, 9.922, -9.985], [6.101, 1.98, -9.976], [2.063, 2.076, -9.944], [6.106, 5.896, -9.907], [2.099, 6.131, -9.804], [5.983, 11.976, -8.582], [1.969, 0.038, -8.56], [5.967, 7.954, -8.529], [1.956, 8.143, -8.48], [2.07, 4.051, -8.48], [6.108, 3.933, -8.473], [3.991, 12.029, -7.133], [7.988, 12.02, -7.124], [7.97, 8.029, -7.086], [3.987, 8.045, -7.082], [4.067, 3.999, -7.08], [0.07, 3.998, -7.057], [4.012, 1.99, -5.679], [4.009, 6.02, -5.679], [4.014, 10.045, -5.675], [8.023, 1.983, -5.671], [8.018, 6.02, -5.67], [8.009, 10.033, -5.676], [6.015, 10.024, -4.253], [6.015, 2.005, -4.253], [6.015, 6.015, -4.253], [2.005, 10.024, -4.253], [2.005, 2.005, -4.253], [2.005, 6.015, -4.253], [6.015, 0.0, -2.835], [6.015, 4.01, -2.835], [6.015, 8.019, -2.835], [2.005, 12.029, -2.835], [2.005, 4.01, -2.835], [2.005, 8.019, -2.835], [0.0, 8.019, -1.418], [0.0, 0.0, -1.418], [0.0, 4.01, -1.418], [4.01, 8.019, -1.418], [4.01, 0.0, -1.418], [4.01, 4.01, -1.418], [0.0, 10.024, 0.0], [0.0, 2.005, 0.0], [0.0, 6.015, 0.0], [4.01, 10.024, 0.0], [4.01, 2.005, 0.0], [4.01, 6.015, 0.0], [2.005, 6.015, 1.418], [2.005, 10.024, 1.418], [2.005, 2.005, 1.418], [6.015, 6.015, 1.418], [6.015, 10.024, 1.418], [6.015, 2.005, 1.418], [2.005, 8.019, 2.835], [2.005, 12.029, 2.835], [2.005, 4.01, 2.835], [6.015, 8.019, 2.835], [6.015, 12.029, 2.835], [6.015, 4.01, 2.835], [4.01, 4.01, 4.253], [4.01, 8.019, 4.253], [4.01, 0.0, 4.253], [8.019, 4.01, 4.253], [8.019, 8.019, 4.253], [8.019, 0.0, 4.253], [3.937, 6.025, 5.667], [4.003, 10.028, 5.683], [3.993, 1.994, 5.656], [8.028, 6.011, 5.678], [8.068, 10.025, 5.678], [8.079, 2.008, 5.653], [6.041, 10.08, 7.046], [5.972, 6.017, 7.001], [6.042, 1.966, 6.979], [2.027, 2.016, 7.155], [2.028, 10.022, 7.175], [1.974, 6.006, 7.186], [5.961, 8.039, 8.374], [6.24, 0.048, 8.452], [5.907, 3.969, 8.317], [2.022, 4.004, 8.641], [2.103, 12.037, 8.606], [1.916, 8.016, 8.672], [4.258, 0.067, 9.848], [7.831, 4.004, 9.767], [7.799, 8.014, 9.997], [4.046, 7.978, 9.915], [0.152, -0.017, 10.165], [4.137, 3.898, 10.047], [4.467, 10.035, 11.198], [7.219, 5.956, 11.19], [7.056, 9.951, 11.408], [4.44, 1.881, 11.539], [4.733, 6.025, 11.28], [7.838, 2.136, 11.332], [1.879, 4.889, 12.373], [1.6, 11.4, 12.275], [0.8, 2.988, 13.325], [2.605, 1.271, 13.172], [4.778, 2.959, 13.591], [3.488, 10.897, 13.315], [6.094, 6.883, 13.481], [-0.049, 5.365, 13.336], [5.385, 9.364, 13.289], [2.116, 6.912, 13.505], [7.616, 11.091, 13.417], [1.356, 9.336, 13.164], [6.441, 1.258, 12.971], [3.928, 5.272, 13.354], [0.135, 7.5, 14.102], [3.311, 8.758, 14.082], [2.807, 3.437, 14.16], [0.509, 0.932, 14.122], [5.94, 4.758, 14.24], [5.535, 11.508, 14.103], [5.573, 8.182, 15.131], [0.184, 4.16, 15.158], [2.906, 12.17, 15.065], [5.734, 1.713, 15.054], [3.004, 5.957, 15.228], [0.406, 9.828, 15.042], [5.038, 6.13, 15.925], [-0.324, 2.091, 15.937], [2.417, 10.092, 15.753], [0.928, 6.148, 15.972], [3.657, 2.064, 15.886], [6.401, 10.186, 15.696], [2.286, 4.088, 16.333], [4.981, 12.063, 16.393], [-0.352, 8.179, 16.369], [6.413, 4.146, 16.457], [0.997, 0.031, 16.289], [3.742, 8.17, 16.41], [4.399, 3.747, 17.196], [7.065, 11.683, 17.279], [1.729, 7.848, 17.207], [1.521, 2.124, 17.155], [4.036, 10.275, 17.308], [6.877, 6.231, 17.209], [4.389, 6.917, 18.123], [7.117, 2.817, 18.106], [1.86, 10.91, 18.012], [1.487, 5.227, 18.087], [4.193, 1.327, 18.029], [6.911, 9.44, 18.011], [7.491, 4.915, 18.898], [2.209, 1.012, 18.954], [4.95, 9.096, 18.959], [3.576, 4.901, 18.891], [6.218, 0.9, 18.91], [0.954, 9.056, 18.9], [4.994, 2.946, 19.398], [7.614, 11.015, 19.537], [2.262, 6.974, 19.311], [0.786, 2.994, 19.599], [3.386, 10.932, 19.666], [6.231, 7.008, 19.365]]}}, {"contact_face": "(110)", "contact_strains_percent": [1.1, -5.5], "area_angstrom2": 96.5, "formula": "As48Ga54Ni56P56", "electron_barrier_eV": 0.8, "hole_barrier_eV": 0.43, "interface_energy_J_per_m2": 1.26, "k_mesh": [6, 2, 1], "largest_force_eV_per_angstrom": 0.104, "relaxation_settled": true, "thickest_mixed_layer_angstrom": 0.0, "contact_atoms": 112, "contact_atoms_over_3.6_angstrom_from_the_semiconductors": 77, "structure_from_the_learned_potential": {"lattice_angstrom": [[4.01, 4.01, 0.0], [-12.029, 12.029, 0.0], [-0.026, -3.724, 38.852]], "species": ["P", "P", "P", "P", "Ni", "Ni", "Ni", "Ni", "P", "P", "P", "P", "Ni", "Ni", "P", "Ni", "Ni", "P", "Ni", "Ni", "P", "P", "P", "Ni", "Ni", "P", "Ga", "Ga", "Ga", "Ga", "Ga", "Ga", "As", "As", "As", "As", "As", "As", "Ga", "Ga", "Ga", "Ga", "Ga", "Ga", "As", "As", "As", "As", "As", "As", "Ga", "Ga", "Ga", "Ga", "Ga", "Ga", "As", "As", "As", "As", "As", "As", "Ga", "Ga", "Ga", "Ga", "Ga", "Ga", "As", "As", "As", "As", "As", "As", "Ga", "Ga", "Ga", "Ga", "Ga", "Ga", "As", "As", "As", "As", "As", "As", "Ga", "Ga", "Ga", "Ga", "Ga", "Ga", "As", "As", "As", "As", "As", "As", "Ga", "Ga", "Ga", "Ga", "Ga", "Ga", "As", "As", "As", "As", "As", "As", "Ga", "Ga", "Ga", "Ga", "Ga", "Ga", "As", "As", "As", "As", "As", "As", "Ga", "Ga", "Ga", "Ga", "Ga", "Ga", "P", "P", "Ni", "Ni", "P", "P", "Ni", "Ni", "P", "Ni", "Ni", "Ni", "Ni", "P", "P", "P", "P", "Ni", "P", "Ni", "Ni", "Ni", "P", "P", "P", "P", "Ni", "Ni", "Ni", "Ni", "P", "P", "P", "P", "Ni", "Ni", "Ni", "Ni", "P", "P", "P", "P", "Ni", "Ni", "Ni", "Ni", "P", "P", "P", "P", "Ni", "Ni", "Ni", "Ni", "P", "P", "P", "P", "Ni", "Ni", "Ni", "Ni", "P", "P", "P", "P", "Ni", "Ni", "Ni", "Ni", "P", "P", "P", "P", "Ni", "Ni", "Ni", "Ni", "P", "P", "P", "P", "Ni", "Ni", "Ni", "Ni"], "cartesian_positions_angstrom": [[-9.176, 13.919, -16.915], [-3.082, 7.92, -16.833], [-3.824, 4.638, -16.61], [-9.927, 10.755, -16.497], [-1.756, 3.848, -16.42], [-4.734, 6.615, -16.19], [-11.001, 12.834, -16.127], [-7.93, 9.913, -15.906], [0.372, 3.22, -16.115], [-5.721, 9.647, -15.777], [-6.782, 11.772, -15.568], [-2.65, 10.162, -15.293], [-7.818, 14.42, -15.308], [-4.502, 11.457, -15.187], [-0.9, 5.856, -15.362], [-1.506, 8.194, -15.131], [1.256, 5.056, -15.21], [3.312, 4.323, -14.718], [-2.822, 4.989, -14.586], [-5.911, 7.972, -14.43], [-3.418, 7.162, -14.455], [-9.609, 13.351, -14.4], [-1.893, 2.951, -14.354], [-9.66, 11.122, -14.265], [0.363, 2.375, -14.071], [-5.904, 12.836, -13.846], [-0.156, 4.539, -13.238], [-0.263, 8.169, -12.921], [-7.626, 7.991, -12.802], [-11.533, 11.81, -12.729], [-7.967, 12.007, -12.697], [-4.575, 8.019, -12.5], [0.16, 1.988, -11.588], [-0.097, 6.157, -11.451], [-7.938, 9.969, -11.32], [-4.011, 10.056, -11.307], [-7.996, 13.963, -11.24], [-4.14, 5.984, -11.242], [-1.937, 1.998, -10.174], [1.99, 2.04, -9.946], [-2.06, 6.006, -9.936], [-9.966, 9.996, -9.899], [-5.987, 10.059, -9.86], [-2.073, 9.972, -9.806], [-1.986, 3.951, -8.611], [2.007, 4.072, -8.597], [-10.018, 12.045, -8.531], [-6.023, 8.02, -8.464], [-5.995, 12.041, -8.441], [-2.029, 7.961, -8.452], [0.006, 4.016, -7.149], [-0.008, 0.02, -7.129], [-3.978, 3.967, -7.121], [-8.035, 12.057, -7.079], [-8.008, 8.029, -7.041], [-4.028, 7.985, -7.045], [-8.021, 10.045, -5.657], [-8.026, 14.063, -5.677], [-4.006, 5.968, -5.67], [-4.008, 10.012, -5.656], [0.004, 2.018, -5.696], [0.003, 5.993, -5.683], [-6.015, 6.015, -4.253], [-6.015, 10.024, -4.253], [-2.005, 2.005, -4.253], [-2.005, 6.015, -4.253], [-10.024, 10.024, -4.253], [-10.024, 14.034, -4.253], [-6.015, 8.019, -2.835], [-6.015, 12.029, -2.835], [-2.005, 4.01, -2.835], [-2.005, 8.019, -2.835], [-10.024, 12.029, -2.835], [2.005, 4.01, -2.835], [-4.01, 4.01, -1.418], [-4.01, 8.019, -1.418], [0.0, 0.0, -1.418], [0.0, 4.01, -1.418], [-8.019, 8.019, -1.418], [-8.019, 12.029, -1.418], [-4.01, 6.015, 0.0], [-4.01, 10.024, 0.0], [0.0, 2.005, 0.0], [0.0, 6.015, 0.0], [-8.019, 10.024, 0.0], [-8.019, 14.034, 0.0], [-2.005, 2.005, 1.418], [-2.005, 6.015, 1.418], [-10.024, 10.024, 1.418], [2.005, 2.005, 1.418], [-6.015, 6.015, 1.418], [-6.015, 10.024, 1.418], [-2.005, 4.01, 2.835], [-2.005, 8.019, 2.835], [-10.024, 12.029, 2.835], [2.005, 4.01, 2.835], [-6.015, 8.019, 2.835], [-6.015, 12.029, 2.835], [0.0, 0.0, 4.253], [0.0, 4.01, 4.253], [-8.019, 8.019, 4.253], [-8.019, 12.029, 4.253], [-4.01, 4.01, 4.253], [-4.01, 8.019, 4.253], [-0.017, 2.001, 5.722], [0.048, 6.003, 5.664], [-8.011, 10.026, 5.676], [-8.067, 14.023, 5.665], [-4.027, 6.03, 5.672], [-3.984, 10.032, 5.654], [-1.974, 6.056, 6.999], [-6.058, 13.997, 7.037], [-5.962, 10.054, 7.072], [-6.029, 6.065, 7.127], [-10.039, 14.012, 7.153], [1.992, 5.982, 7.185], [-1.996, 8.015, 8.461], [-10.093, 11.935, 8.491], [-2.098, 4.11, 8.455], [-6.011, 8.103, 8.538], [-5.929, 12.039, 8.519], [2.057, 3.947, 8.698], [-7.994, 11.474, 9.66], [-0.115, 3.861, 9.836], [-3.964, 8.012, 9.938], [-4.101, 4.492, 9.939], [-7.973, 8.449, 10.04], [-7.905, 15.822, 10.254], [-3.061, 10.095, 11.103], [-0.658, 2.039, 11.291], [-4.766, 6.339, 11.524], [-1.566, 4.303, 11.753], [-2.526, 6.358, 11.746], [-8.588, 12.61, 11.686], [-7.893, 10.204, 11.666], [-10.704, 13.2, 11.906], [0.407, 7.433, 12.007], [1.525, 5.526, 12.523], [-7.595, 14.506, 12.419], [-4.401, 11.552, 12.436], [-1.557, 8.232, 12.61], [-5.661, 13.419, 12.579], [1.979, 3.212, 12.725], [-4.083, 9.254, 12.853], [-6.222, 10.362, 13.043], [-5.97, 8.158, 13.176], [-0.172, 4.47, 13.344], [-0.097, 2.297, 13.47], [-3.274, 5.158, 13.47], [-9.259, 11.38, 13.434], [-5.201, 6.176, 13.8], [-11.235, 12.287, 13.872], [-7.917, 12.994, 14.138], [-1.984, 6.856, 14.229], [-8.838, 14.973, 14.614], [-2.847, 8.936, 14.659], [0.048, 6.085, 14.767], [-5.877, 12.103, 14.492], [-1.743, 1.794, 14.834], [-7.608, 7.792, 14.668], [-2.855, 3.926, 15.315], [-8.794, 9.96, 15.176], [-0.602, 3.67, 15.448], [-6.566, 9.707, 15.217], [-3.757, 6.66, 15.52], [-9.718, 12.72, 15.496], [1.371, 2.705, 15.86], [-4.668, 8.7, 15.906], [-5.456, 5.438, 16.314], [-11.412, 11.463, 16.277], [2.605, 4.422, 16.598], [-3.431, 10.48, 16.569], [-0.444, 7.523, 16.818], [-6.389, 13.5, 16.656], [-0.204, 5.308, 16.882], [-6.128, 11.279, 16.705], [-2.36, 6.465, 17.328], [-8.281, 12.402, 17.197], [-2.084, 4.224, 17.441], [-8.002, 10.179, 17.341], [-5.155, 7.255, 17.557], [0.861, 1.258, 17.5], [-1.151, 2.219, 17.858], [-7.128, 8.215, 17.93], [-3.921, 9.012, 18.218], [2.129, 2.954, 18.254], [1.173, 4.959, 18.623], [-4.874, 11.004, 18.594], [-1.936, 8.144, 18.768], [-7.896, 14.026, 18.652], [-3.711, 3.85, 18.922], [-9.666, 9.752, 18.792], [-4.832, 5.995, 19.43], [-10.816, 11.906, 19.235], [-2.612, 5.735, 19.459], [-8.601, 11.652, 19.313], [-5.656, 8.726, 19.581], [0.297, 2.69, 19.509], [-0.65, 4.725, 19.854], [-6.664, 10.72, 19.864], [-7.428, 7.491, 20.244], [-1.403, 1.427, 20.283], [0.61, 6.426, 20.628], [-5.454, 12.431, 20.648], [-2.403, 9.587, 20.91], [-8.473, 15.443, 20.591], [-2.16, 7.356, 20.93], [-8.214, 13.24, 20.801], [-4.314, 8.541, 21.46], [1.617, 2.33, 21.293], [-4.0, 6.241, 21.636], [-10.069, 12.171, 21.379], [-7.167, 9.314, 21.508], [-1.132, 3.274, 21.509]]}, "structure_relaxed_in_r2scan": {"lattice_angstrom": [[4.01, 4.01, 0.0], [-12.029, 12.029, 0.0], [0.043, -3.758, 38.843]], "species": ["P", "P", "P", "P", "Ni", "Ni", "Ni", "Ni", "P", "P", "P", "P", "Ni", "Ni", "P", "Ni", "Ni", "P", "Ni", "Ni", "P", "P", "P", "Ni", "Ni", "P", "Ga", "Ga", "Ga", "Ga", "Ga", "Ga", "As", "As", "As", "As", "As", "As", "Ga", "Ga", "Ga", "Ga", "Ga", "Ga", "As", "As", "As", "As", "As", "As", "Ga", "Ga", "Ga", "Ga", "Ga", "Ga", "As", "As", "As", "As", "As", "As", "Ga", "Ga", "Ga", "Ga", "Ga", "Ga", "As", "As", "As", "As", "As", "As", "Ga", "Ga", "Ga", "Ga", "Ga", "Ga", "As", "As", "As", "As", "As", "As", "Ga", "Ga", "Ga", "Ga", "Ga", "Ga", "As", "As", "As", "As", "As", "As", "Ga", "Ga", "Ga", "Ga", "Ga", "Ga", "As", "As", "As", "As", "As", "As", "Ga", "Ga", "Ga", "Ga", "Ga", "Ga", "As", "As", "As", "As", "As", "As", "Ga", "Ga", "Ga", "Ga", "Ga", "Ga", "P", "P", "Ni", "Ni", "P", "P", "Ni", "Ni", "P", "Ni", "Ni", "Ni", "Ni", "P", "P", "P", "P", "Ni", "P", "Ni", "Ni", "Ni", "P", "P", "P", "P", "Ni", "Ni", "Ni", "Ni", "P", "P", "P", "P", "Ni", "Ni", "Ni", "Ni", "P", "P", "P", "P", "Ni", "Ni", "Ni", "Ni", "P", "P", "P", "P", "Ni", "Ni", "Ni", "Ni", "P", "P", "P", "P", "Ni", "Ni", "Ni", "Ni", "P", "P", "P", "P", "Ni", "Ni", "Ni", "Ni", "P", "P", "P", "P", "Ni", "Ni", "Ni", "Ni", "P", "P", "P", "P", "Ni", "Ni", "Ni", "Ni"], "cartesian_positions_angstrom": [[-9.19, 13.916, -16.939], [-3.11, 7.923, -16.813], [-3.834, 4.627, -16.647], [-9.932, 10.745, -16.519], [-1.76, 3.852, -16.423], [-4.748, 6.591, -16.178], [-10.999, 12.781, -16.148], [-7.986, 9.875, -15.821], [0.362, 3.248, -16.143], [-5.771, 9.672, -15.778], [-6.815, 11.755, -15.563], [-2.648, 10.167, -15.241], [-7.841, 14.407, -15.338], [-4.523, 11.444, -15.172], [-0.923, 5.889, -15.304], [-1.483, 8.183, -15.134], [1.277, 5.092, -15.23], [3.335, 4.313, -14.668], [-2.876, 5.008, -14.637], [-5.914, 7.991, -14.434], [-3.431, 7.181, -14.448], [-9.622, 13.348, -14.406], [-1.906, 3.005, -14.328], [-9.671, 11.126, -14.28], [0.377, 2.404, -14.141], [-5.886, 12.84, -13.843], [-0.03, 4.549, -13.22], [-0.251, 8.135, -12.932], [-7.597, 8.015, -12.782], [-11.551, 11.834, -12.681], [-7.932, 11.984, -12.707], [-4.627, 8.02, -12.484], [0.165, 2.012, -11.551], [-0.082, 6.153, -11.42], [-7.933, 9.977, -11.289], [-4.011, 10.058, -11.309], [-7.996, 13.954, -11.234], [-4.141, 5.975, -11.252], [-1.92, 2.008, -10.14], [1.988, 2.045, -9.921], [-2.066, 5.995, -9.938], [-9.969, 9.996, -9.886], [-5.973, 10.058, -9.844], [-2.075, 9.968, -9.809], [-1.986, 3.958, -8.588], [2.015, 4.075, -8.573], [-10.018, 12.044, -8.515], [-6.015, 8.015, -8.46], [-5.99, 12.041, -8.43], [-2.033, 7.956, -8.457], [0.01, 4.02, -7.138], [-0.004, 0.018, -7.116], [-3.985, 3.97, -7.118], [-8.03, 12.053, -7.075], [-8.002, 8.025, -7.038], [-4.024, 7.984, -7.042], [-8.019, 10.043, -5.655], [-8.025, 14.059, -5.673], [-4.008, 5.969, -5.667], [-4.006, 10.011, -5.655], [0.006, 2.021, -5.691], [0.002, 5.998, -5.68], [-6.015, 6.015, -4.253], [-6.015, 10.024, -4.253], [-2.005, 2.005, -4.253], [-2.005, 6.015, -4.253], [-10.024, 10.024, -4.253], [-10.024, 14.034, -4.253], [-6.015, 8.019, -2.835], [-6.015, 12.029, -2.835], [-2.005, 4.01, -2.835], [-2.005, 8.019, -2.835], [-10.024, 12.029, -2.835], [2.005, 4.01, -2.835], [-4.01, 4.01, -1.418], [-4.01, 8.019, -1.418], [0.0, 0.0, -1.418], [0.0, 4.01, -1.418], [-8.019, 8.019, -1.418], [-8.019, 12.029, -1.418], [-4.01, 6.015, 0.0], [-4.01, 10.024, 0.0], [0.0, 2.005, 0.0], [0.0, 6.015, 0.0], [-8.019, 10.024, 0.0], [-8.019, 14.034, 0.0], [-2.005, 2.005, 1.418], [-2.005, 6.015, 1.418], [-10.024, 10.024, 1.418], [2.005, 2.005, 1.418], [-6.015, 6.015, 1.418], [-6.015, 10.024, 1.418], [-2.005, 4.01, 2.835], [-2.005, 8.019, 2.835], [-10.024, 12.029, 2.835], [2.005, 4.01, 2.835], [-6.015, 8.019, 2.835], [-6.015, 12.029, 2.835], [0.0, 0.0, 4.253], [0.0, 4.01, 4.253], [-8.019, 8.019, 4.253], [-8.019, 12.029, 4.253], [-4.01, 4.01, 4.253], [-4.01, 8.019, 4.253], [-0.016, 2.003, 5.718], [0.046, 6.006, 5.659], [-8.014, 10.03, 5.67], [-8.069, 14.023, 5.662], [-4.026, 6.033, 5.667], [-3.981, 10.034, 5.654], [-1.974, 6.046, 6.996], [-6.06, 13.994, 7.034], [-5.967, 10.073, 7.064], [-6.021, 6.055, 7.125], [-10.041, 14.007, 7.153], [1.994, 5.974, 7.175], [-1.988, 8.012, 8.478], [-10.097, 11.932, 8.487], [-2.09, 4.104, 8.44], [-6.01, 8.113, 8.518], [-5.939, 12.048, 8.531], [2.059, 3.944, 8.696], [-8.01, 11.444, 9.669], [-0.105, 3.935, 9.859], [-3.982, 8.091, 9.932], [-4.079, 4.528, 9.949], [-7.965, 8.497, 10.02], [-7.918, 15.832, 10.244], [-3.079, 10.146, 11.088], [-0.738, 2.055, 11.297], [-4.782, 6.393, 11.529], [-1.534, 4.368, 11.749], [-2.522, 6.393, 11.735], [-8.636, 12.646, 11.688], [-7.874, 10.212, 11.679], [-10.772, 13.228, 11.911], [0.459, 7.45, 12.012], [1.46, 5.497, 12.537], [-7.646, 14.568, 12.407], [-4.443, 11.578, 12.413], [-1.52, 8.243, 12.596], [-5.68, 13.472, 12.526], [1.983, 3.211, 12.69], [-4.123, 9.267, 12.836], [-6.212, 10.346, 13.051], [-6.014, 8.133, 13.093], [-0.23, 4.48, 13.4], [-0.151, 2.304, 13.478], [-3.264, 5.18, 13.478], [-9.275, 11.39, 13.443], [-5.199, 6.195, 13.806], [-11.24, 12.318, 13.878], [-7.937, 13.018, 14.097], [-1.995, 6.898, 14.219], [-8.85, 14.999, 14.608], [-2.869, 8.985, 14.628], [0.016, 6.102, 14.799], [-5.903, 12.126, 14.462], [-1.791, 1.798, 14.83], [-7.628, 7.784, 14.64], [-2.886, 3.937, 15.344], [-8.799, 9.96, 15.179], [-0.635, 3.663, 15.457], [-6.572, 9.696, 15.185], [-3.763, 6.689, 15.497], [-9.722, 12.699, 15.503], [1.343, 2.684, 15.84], [-4.67, 8.703, 15.904], [-5.457, 5.448, 16.276], [-11.439, 11.443, 16.286], [2.557, 4.421, 16.576], [-3.45, 10.488, 16.551], [-0.466, 7.519, 16.838], [-6.39, 13.475, 16.659], [-0.202, 5.299, 16.904], [-6.115, 11.265, 16.673], [-2.365, 6.46, 17.32], [-8.272, 12.379, 17.175], [-2.068, 4.209, 17.471], [-7.984, 10.157, 17.322], [-5.142, 7.245, 17.555], [0.847, 1.247, 17.485], [-1.15, 2.188, 17.886], [-7.108, 8.201, 17.936], [-3.911, 9.009, 18.2], [2.123, 2.934, 18.234], [1.18, 4.918, 18.64], [-4.865, 10.997, 18.587], [-1.94, 8.14, 18.78], [-7.879, 14.029, 18.614], [-3.722, 3.849, 18.926], [-9.649, 9.726, 18.781], [-4.827, 5.988, 19.444], [-10.809, 11.898, 19.206], [-2.616, 5.722, 19.444], [-8.595, 11.626, 19.277], [-5.62, 8.677, 19.589], [0.322, 2.626, 19.537], [-0.644, 4.688, 19.852], [-6.649, 10.681, 19.853], [-7.408, 7.463, 20.233], [-1.406, 1.382, 20.297], [0.601, 6.423, 20.599], [-5.43, 12.404, 20.639], [-2.386, 9.566, 20.934], [-8.435, 15.397, 20.582], [-2.121, 7.326, 20.924], [-8.165, 13.194, 20.776], [-4.285, 8.497, 21.477], [1.664, 2.271, 21.329], [-3.953, 6.197, 21.647], [-10.028, 12.108, 21.318], [-7.094, 9.274, 21.504], [-1.104, 3.229, 21.506]]}}], "notes_on_the_results": {"notes": ["the search could add or remove atoms at the chemical potentials given, as if from a reservoir, and the interface energy includes what that gained; had the two crystals been their only source, with pure elements left over, the same cells would give 1.50 J/m², or less if those elements reacted in turn", "the calculated gap is 0.2 to 0.4 eV narrower than the measured one"]}, "run_times": ["structure search with the learned potential PET-MAD, 3 runs (186 to 214 atoms): 1,031 to 1,186 s each on 16 vCPUs (AMD EPYC).", "r²SCAN relaxation in our DFT code, 2 runs (186 to 197 atoms): 365 to 424 s each on 16 vCPUs (AMD EPYC, Intel Xeon).", "r²SCAN single point in our DFT code (186 atoms): 200 s on 60 vCPUs (AMD EPYC).", "r²SCAN single point in our DFT code, 2 runs (197 to 214 atoms): 157 to 243 s each on 60 vCPUs (AMD EPYC).", "r²SCAN relaxation in our DFT code (214 atoms): 204 s on 60 vCPUs (AMD EPYC)."]}